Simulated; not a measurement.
{"formula": "K2TiF8", "space_group": "C2/m", "property": "band gap", "method": {"name": "HSE06, without phonons or spin–orbit coupling, but for the values that name the coupling", "program": "dft", "known_error": "We have no test on such crystals, and in our tests on other compounds of early transition metals HSE06 was usually wider than the measured gap, mostly an edge of absorption, by 0.4 to 1.0 eV."}, "notes": ["Coordinates of k are in the reciprocal axes of the conventional cell."], "values": {"band_gap_eV": 5.82, "gap_type": "indirect, but nearly direct", "valence_top_at": "zone-boundary point k = (1, 0, 0)", "conduction_bottom_at": "zone-boundary point k = (1, 0, −0.5)", "least_direct_gap_eV": 5.83, "least_direct_gap_at": "zone-boundary point k = (1, 0, −0.5)", "band_gap_with_spin_orbit_eV": 5.82}, "structure": {"cell": {"a": 10.574, "b": 5.844, "c": 6.538, "beta": 118.84}, "sites": [["K", "4i", 0.252, 0, 0.7531], ["Ti", "2a", 0, 0, 0], ["F", "4i", 0.165, 0, 0.2988], ["F", "4i", 0.4248, 0, 0.4603], ["F", "8j", 0.0838, 0.2242, 0.9011]], "relaxed_in": "r²SCAN", "starting_structure": "a calculated one from the Alexandria database"}, "ground_state": {"method": "r²SCAN", "program": "dft", "energy_above_hull_meV_per_atom": 24, "band_gap_eV": 3.74, "magnetic_order": "none"}, "notes_on_the_results": {"notes": ["Spin–orbit coupling doesn't change the gap in r²SCAN on this structure, and so is taken not to change HSE06's."]}, "run_times": {"this_property": ["HSE06 single point with band energies (11 atoms, 30 k-points, bands at 4 k-points): 7 s on 16 vCPUs (AMD EPYC).", "r²SCAN+SOC single point with band energies (11 atoms, 48 k-points, with a search for the band edges over many further k-points): 7 s on 16 vCPUs (AMD EPYC).", "Together these used 3.7 vCPU-minutes.", "Of these, the runs added for a study of the band edges with spin–orbit coupling (methods run: r²SCAN+SOC) used 1.9 vCPU-minutes.", "A calculation may also rest on runs that weren't added for it."]}}